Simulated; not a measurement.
{"material": "Co₂Si on F-terminated diamond(001)", "family": "contacts to diamond", "design": {"semiconductor": "diamond", "face": "(001)", "contact": "Co2Si", "termination": "F"}, "name": "Co₂Si on F-terminated diamond(001)", "semiconductor": "diamond", "semiconductor_face": "(001)", "contact": "Co2Si", "contact_structure": "Co₂Si type", "contact_space_group": "Pnma", "spin": "collinear, started from parallel moments", "terminating_element": "F", "segregated_element": null, "method": "Periodic cells of alternating semiconductor and contact, each with two interfaces and its own orientation of the contact, which takes the strain. The learned potential PET-MAD chose each cell's endings and arrangement. Our DFT code then relaxed all but the semiconductor's middle in r²SCAN (PAW, 480 eV). A barrier joins r²SCAN's Fermi level to the bulk's HSE06 band edges through the electrostatic potential in that middle, with spin–orbit coupling in the valence edge. It and the interface energy are means of the cell's two interfaces. The interface energy is against the bulk semiconductor and the strained contact, whose strain energy is r²SCAN's, at the chemical potentials given, which are in the middle of any range that is left free, and against the pure element for any added atoms. What any stress in that crystal adds to their difference is taken out. The comparison with measurements doesn't test that strain energy. The interface energy with no reservoir has each cell at the potentials that favour it least, of those that the two crystals allow. A relaxation has settled once its forces are under 0.12 eV/Å and the next step promises under 0.03 eV, or once they are under 0.35 eV/Å and two steps have gained under 0.03 eV.", "check_against_measurements": {"summary": "This method failed its comparison with measurements on such contacts. Against published hole barriers of 38 contacts on bare or terminated diamond, it was 0.62 eV off (root mean square), and 0.31 eV too high on average. The difference between two contacts or terminations was 0.66 eV off, which ties with the 0.67 eV of predicting none. Compounds and interface energies are unchecked. That comparison came before terminated faces were made to keep their order, and a rerun of most of those cases was no better. The calculated gap is 5.30 eV, against a measured 5.47 (as quoted by Baumann and Nemanich, Journal of Applied Physics 83, 2072, 1998). So these values are this method's, and aren't known to be a real contact's.", "properties": {}}, "notes": ["the interface energy includes the added atoms' binding, against their own gas or crystal, so it can be negative", "every interface is clean and at 0 K; the search lets the outer 3 to 4 Å of each crystal mix, which for a reactive metal can take up most or all of the contact, as that may be only 11 Å thick", "the search is short and can miss the lowest arrangement, and the barriers have no image lowering or band bending", "the k-mesh is shifted to leave out the zone's centre, so states at a band's very edge aren't sampled; a negative barrier means that the Fermi level lies in the band, and its size is rough", "VASP supplied the band edges' small steps from the k-mesh to the true extrema, and the spin–orbit shift", "each face has one terminating atom for each of its outer atoms, and the search favoured arrangements that keep that layer on it under the contact"], "electron_barrier_eV": 1.59, "hole_barrier_eV": 3.71, "hse06_band_gap_eV": 5.3, "interface_energy_J_per_m2": -2.11, "interface_energy_with_no_reservoir_J_per_m2": -1.82, "values_are": "means over the cells", "cells_without_a_result": 1, "barrier_standard_error_eV": 0.16, "barrier_standard_error_is": "from the 0.23 eV by which such a contact's cells usually scatter", "chemical_potentials_against_the_elements_eV": {"C": 0.0, "Co": -0.25, "Si": -0.5}, "cells": [{"contact_face": "(001)", "contact_strains_percent": [3.8, 1.9], "area_angstrom2": 38.0, "formula": "C120Co26F12Si16", "electron_barrier_eV": 1.59, "hole_barrier_eV": 3.71, "interface_energy_J_per_m2": -2.22, "k_mesh": [6, 4, 1], "largest_force_eV_per_angstrom": 0.209, "relaxation_settled": true, "thickest_mixed_layer_angstrom": 0.0, "contact_atoms": 42, "contact_atoms_over_3.6_angstrom_from_the_semiconductors": 42, "structure_from_the_learned_potential": {"lattice_angstrom": [[5.035, 0.0, 0.0], [0.0, 7.553, 0.0], [0.773, 0.733, 35.939]], "species": ["Co", "Co", "Co", "Co", "Si", "Si", "Co", "Co", "Co", "Co", "Si", "Si", "F", "F", "F", "F", "F", "F", "C", "C", "C", "C", "C", "C", "C", "C", "C", "C", "C", "C", "C", "C", "C", "C", "C", "C", "C", "C", "C", "C", "C", "C", "C", "C", "C", "C", "C", "C", "C", "C", "C", "C", "C", "C", "C", "C", "C", "C", "C", "C", "C", "C", "C", "C", "C", "C", "C", "C", "C", "C", "C", "C", "C", "C", "C", "C", "C", "C", "C", "C", "C", "C", "C", "C", "C", "C", "C", "C", "C", "C", "C", "C", "C", "C", "C", "C", "C", "C", "C", "C", "C", "C", "C", "C", "C", "C", "C", "C", "C", "C", "C", "C", "C", "C", "C", "C", "C", "C", "C", "C", "C", "C", "C", "C", "C", "C", "C", "C", "C", "C", "C", "C", "C", "C", "C", "C", "C", "C", "F", "F", "F", "F", "F", "F", "Si", "Si", "Co", "Co", "Si", "Si", "Co", "Co", "Co", "Co", "Si", "Si", "Co", "Co", "Co", "Co", "Si", "Si", "Co", "Co", "Co", "Co", "Si", "Si", "Co", "Co", "Co", "Co", "Si", "Si"], "cartesian_positions_angstrom": [[2.101, 0.221, -15.275], [2.102, 3.998, -15.272], [4.643, 0.219, -14.887], [4.645, 3.997, -14.886], [0.788, 2.106, -14.056], [0.787, 5.883, -14.053], [3.087, 5.888, -13.791], [3.089, 2.107, -13.79], [1.302, 0.22, -12.938], [1.299, 3.992, -12.935], [3.808, 3.999, -12.846], [3.819, 0.221, -12.841], [1.265, 1.266, -10.109], [1.272, 3.782, -10.113], [1.256, 6.296, -10.098], [3.815, 6.294, -10.082], [3.818, 3.773, -10.079], [3.806, 1.269, -10.088], [1.716, 1.259, -8.824], [1.718, 6.296, -8.817], [1.718, 3.774, -8.822], [3.333, 3.772, -8.806], [3.338, 6.294, -8.809], [3.332, 1.26, -8.812], [1.34, 2.517, -8.024], [1.344, 5.033, -8.025], [1.34, 0.003, -8.025], [3.696, 7.557, -8.013], [3.694, 2.516, -8.009], [3.701, 5.032, -8.016], [-0.0, 2.516, -7.205], [5.041, 5.037, -7.205], [5.038, 7.551, -7.207], [2.515, 2.519, -7.029], [2.515, -0.002, -7.034], [2.521, 5.038, -7.034], [0.002, 1.256, -6.279], [0.004, 6.296, -6.277], [5.039, 3.777, -6.28], [2.518, 3.78, -6.176], [2.517, 1.257, -6.178], [2.519, 6.294, -6.174], [3.793, 6.292, -5.335], [3.791, 1.261, -5.339], [1.247, 3.777, -5.338], [3.793, 3.776, -5.34], [1.247, 6.295, -5.335], [1.246, 1.258, -5.338], [3.79, 5.032, -4.448], [3.789, 2.519, -4.449], [1.246, 5.035, -4.448], [3.79, 0.002, -4.45], [1.246, 2.518, -4.449], [1.245, 0.001, -4.448], [2.518, 0.0, -3.561], [2.518, 2.518, -3.561], [2.518, 5.036, -3.561], [0.0, 0.0, -3.561], [0.0, 2.518, -3.561], [0.0, 5.036, -3.561], [2.518, 1.259, -2.67], [2.518, 3.777, -2.67], [2.518, 6.294, -2.67], [0.0, 1.259, -2.67], [0.0, 3.777, -2.67], [5.036, 6.294, -2.67], [3.777, 6.294, -1.78], [3.777, 1.259, -1.78], [3.777, 3.777, -1.78], [1.259, 6.294, -1.78], [1.259, 1.259, -1.78], [1.259, 3.777, -1.78], [3.777, 7.553, -0.89], [3.777, 2.518, -0.89], [3.777, 5.036, -0.89], [1.259, 7.553, -0.89], [1.259, 2.518, -0.89], [1.259, 5.036, -0.89], [0.0, 5.036, 0.0], [0.0, 0.0, 0.0], [0.0, 2.518, 0.0], [2.518, 5.036, 0.0], [2.518, 0.0, 0.0], [2.518, 2.518, 0.0], [0.0, 6.294, 0.89], [0.0, 1.259, 0.89], [0.0, 3.777, 0.89], [2.518, 6.294, 0.89], [2.518, 1.259, 0.89], [2.518, 3.777, 0.89], [1.259, 3.777, 1.78], [1.259, 6.294, 1.78], [1.259, 1.259, 1.78], [3.777, 3.777, 1.78], [3.777, 6.294, 1.78], [3.777, 1.259, 1.78], [1.259, 5.036, 2.67], [1.259, 7.553, 2.67], [1.259, 2.518, 2.67], [3.777, 5.036, 2.67], [3.777, 7.553, 2.67], [3.777, 2.518, 2.67], [2.518, 2.518, 3.561], [2.518, 5.036, 3.561], [2.518, 0.0, 3.561], [5.036, 2.518, 3.561], [5.036, 5.036, 3.561], [5.036, 0.0, 3.561], [2.507, 3.777, 4.444], [2.508, 1.26, 4.449], [0.006, 3.777, 4.448], [0.01, 6.294, 4.449], [2.513, 6.295, 4.449], [0.006, 1.258, 4.45], [3.772, 3.775, 5.291], [3.774, 1.258, 5.294], [3.779, 6.291, 5.292], [1.261, 6.289, 5.382], [1.257, 1.259, 5.386], [1.259, 3.779, 5.382], [3.774, 7.55, 6.145], [3.771, 2.518, 6.148], [3.782, 5.034, 6.149], [1.263, 7.548, 6.309], [1.247, 2.52, 6.31], [1.258, 5.034, 6.316], [4.947, 2.513, 7.132], [2.599, 7.552, 7.131], [2.587, 2.514, 7.125], [4.956, 5.035, 7.135], [4.957, 7.552, 7.122], [2.599, 5.03, 7.128], [2.965, 1.26, 7.927], [4.582, 1.251, 7.929], [2.961, 6.29, 7.93], [2.965, 3.769, 7.925], [4.582, 6.297, 7.928], [4.585, 3.774, 7.934], [2.5, 1.265, 9.204], [2.487, 6.298, 9.203], [0.014, 1.254, 9.203], [0.012, 6.298, 9.202], [2.496, 3.759, 9.198], [5.042, 3.773, 9.213], [1.483, 0.956, 11.987], [1.489, 4.735, 11.99], [1.441, 2.845, 12.884], [1.441, 6.622, 12.89], [4.178, 2.845, 13.156], [4.178, 6.621, 13.159], [2.907, 0.957, 13.813], [2.908, 4.733, 13.814], [0.331, 4.733, 14.232], [0.331, 0.957, 14.233], [1.528, 6.621, 15.129], [1.529, 2.843, 15.126], [3.871, 6.62, 15.363], [3.871, 2.844, 15.362], [2.176, 0.956, 16.216], [2.175, 4.731, 16.216], [4.501, 0.956, 16.46], [4.501, 4.732, 16.46], [0.653, 6.62, 17.25], [0.654, 2.843, 17.249], [3.172, 6.621, 17.733], [3.172, 2.844, 17.733], [1.958, 0.954, 18.484], [1.959, 4.731, 18.485], [4.664, 0.954, 18.726], [4.664, 4.73, 18.727], [1.372, 6.617, 19.627], [1.371, 2.841, 19.626], [4.084, 6.619, 19.889], [4.084, 2.842, 19.89]]}, "structure_relaxed_in_r2scan": {"lattice_angstrom": [[5.035, 0.0, 0.0], [0.0, 7.553, 0.0], [0.8, 0.785, 36.684]], "species": ["Co", "Co", "Co", "Co", "Si", "Si", "Co", "Co", "Co", "Co", "Si", "Si", "F", "F", "F", "F", "F", "F", "C", "C", "C", "C", "C", "C", "C", "C", "C", "C", "C", "C", "C", "C", "C", "C", "C", "C", "C", "C", "C", "C", "C", "C", "C", "C", "C", "C", "C", "C", "C", "C", "C", "C", "C", "C", "C", "C", "C", "C", "C", "C", "C", "C", "C", "C", "C", "C", "C", "C", "C", "C", "C", "C", "C", "C", "C", "C", "C", "C", "C", "C", "C", "C", "C", "C", "C", "C", "C", "C", "C", "C", "C", "C", "C", "C", "C", "C", "C", "C", "C", "C", "C", "C", "C", "C", "C", "C", "C", "C", "C", "C", "C", "C", "C", "C", "C", "C", "C", "C", "C", "C", "C", "C", "C", "C", "C", "C", "C", "C", "C", "C", "C", "C", "C", "C", "C", "C", "C", "C", "F", "F", "F", "F", "F", "F", "Si", "Si", "Co", "Co", "Si", "Si", "Co", "Co", "Co", "Co", "Si", "Si", "Co", "Co", "Co", "Co", "Si", "Si", "Co", "Co", "Co", "Co", "Si", "Si", "Co", "Co", "Co", "Co", "Si", "Si"], "cartesian_positions_angstrom": [[2.067, 0.183, -15.81], [2.067, 3.961, -15.811], [4.608, 0.184, -15.404], [4.608, 3.96, -15.406], [0.775, 2.071, -14.607], [0.776, 5.849, -14.609], [3.068, 5.849, -14.258], [3.066, 2.071, -14.261], [1.391, 0.184, -13.46], [1.392, 3.961, -13.465], [3.835, 3.958, -13.309], [3.837, 0.185, -13.304], [1.262, 1.25, -10.097], [1.265, 3.768, -10.097], [1.254, 6.284, -10.094], [3.787, 6.294, -10.088], [3.793, 3.774, -10.085], [3.79, 1.264, -10.094], [1.708, 1.258, -8.826], [1.706, 6.294, -8.822], [1.709, 3.775, -8.824], [3.33, 3.774, -8.823], [3.329, 6.292, -8.821], [3.33, 1.261, -8.828], [1.336, 2.516, -8.017], [1.335, 5.032, -8.018], [1.335, 0.001, -8.018], [3.699, 7.556, -8.02], [3.698, 2.517, -8.016], [3.697, 5.032, -8.016], [-0.001, 2.517, -7.204], [5.034, 5.036, -7.206], [5.034, 7.552, -7.208], [2.517, 2.515, -7.031], [2.518, -0.004, -7.036], [2.516, 5.034, -7.032], [-0.002, 1.256, -6.283], [-0.002, 6.295, -6.282], [5.032, 3.778, -6.283], [2.514, 3.774, -6.178], [2.513, 1.255, -6.18], [2.513, 6.292, -6.179], [3.786, 6.294, -5.339], [3.786, 1.258, -5.342], [1.242, 3.775, -5.34], [3.787, 3.773, -5.34], [1.243, 6.292, -5.336], [1.243, 1.258, -5.339], [3.79, 5.033, -4.45], [3.788, 2.514, -4.449], [1.245, 5.032, -4.449], [3.79, 0.0, -4.45], [1.247, 2.517, -4.449], [1.245, -0.0, -4.449], [2.518, 0.0, -3.561], [2.518, 2.518, -3.561], [2.518, 5.036, -3.561], [0.0, 0.0, -3.561], [0.0, 2.518, -3.561], [0.0, 5.036, -3.561], [2.518, 1.259, -2.67], [2.518, 3.777, -2.67], [2.518, 6.294, -2.67], [0.0, 1.259, -2.67], [0.0, 3.777, -2.67], [5.036, 6.294, -2.67], [3.777, 6.294, -1.78], [3.777, 1.259, -1.78], [3.777, 3.777, -1.78], [1.259, 6.294, -1.78], [1.259, 1.259, -1.78], [1.259, 3.777, -1.78], [3.777, 7.553, -0.89], [3.777, 2.518, -0.89], [3.777, 5.036, -0.89], [1.259, 7.553, -0.89], [1.259, 2.518, -0.89], [1.259, 5.036, -0.89], [0.0, 5.036, 0.0], [0.0, 0.0, 0.0], [0.0, 2.518, 0.0], [2.518, 5.036, 0.0], [2.518, 0.0, 0.0], [2.518, 2.518, 0.0], [0.0, 6.294, 0.89], [0.0, 1.259, 0.89], [0.0, 3.777, 0.89], [2.518, 6.294, 0.89], [2.518, 1.259, 0.89], [2.518, 3.777, 0.89], [1.259, 3.777, 1.78], [1.259, 6.294, 1.78], [1.259, 1.259, 1.78], [3.777, 3.777, 1.78], [3.777, 6.294, 1.78], [3.777, 1.259, 1.78], [1.259, 5.036, 2.67], [1.259, 7.553, 2.67], [1.259, 2.518, 2.67], [3.777, 5.036, 2.67], [3.777, 7.553, 2.67], [3.777, 2.518, 2.67], [2.518, 2.518, 3.561], [2.518, 5.036, 3.561], [2.518, 0.0, 3.561], [5.036, 2.518, 3.561], [5.036, 5.036, 3.561], [5.036, 0.0, 3.561], [2.507, 3.778, 4.45], [2.508, 1.258, 4.45], [0.011, 3.776, 4.449], [0.009, 6.294, 4.448], [2.511, 6.294, 4.449], [0.008, 1.259, 4.448], [3.777, 3.778, 5.29], [3.776, 1.257, 5.291], [3.777, 6.293, 5.293], [1.26, 6.294, 5.387], [1.259, 1.254, 5.39], [1.259, 3.781, 5.389], [3.777, 7.552, 6.145], [3.774, 2.517, 6.138], [3.778, 5.036, 6.146], [1.256, 7.549, 6.317], [1.256, 2.52, 6.313], [1.258, 5.036, 6.317], [4.954, 2.516, 7.125], [2.594, 7.551, 7.129], [2.598, 2.518, 7.126], [4.958, 5.038, 7.13], [4.956, 7.551, 7.13], [2.594, 5.036, 7.128], [2.966, 1.257, 7.929], [4.587, 1.259, 7.934], [2.965, 6.293, 7.934], [2.965, 3.778, 7.93], [4.584, 6.295, 7.937], [4.587, 3.775, 7.931], [2.52, 1.258, 9.203], [2.514, 6.299, 9.199], [-0.001, 1.253, 9.203], [-0.013, 6.29, 9.214], [2.519, 3.774, 9.204], [5.043, 3.778, 9.196], [1.371, 0.968, 12.144], [1.373, 4.744, 12.137], [1.38, 2.857, 13.006], [1.379, 6.632, 13.004], [4.146, 2.857, 13.355], [4.145, 6.632, 13.351], [2.852, 0.968, 14.015], [2.851, 4.745, 14.014], [0.308, 4.745, 14.436], [0.308, 0.968, 14.437], [1.548, 6.633, 15.266], [1.547, 2.856, 15.266], [3.885, 6.633, 15.565], [3.885, 2.856, 15.567], [2.18, 0.968, 16.378], [2.18, 4.745, 16.378], [4.498, 0.968, 16.668], [4.499, 4.745, 16.667], [0.675, 6.633, 17.458], [0.675, 2.856, 17.459], [3.193, 6.633, 17.925], [3.193, 2.856, 17.926], [1.955, 0.968, 18.671], [1.955, 4.744, 18.671], [4.688, 0.968, 18.941], [4.688, 4.745, 18.94], [1.388, 6.633, 19.82], [1.388, 2.856, 19.821], [4.113, 6.633, 20.139], [4.113, 2.856, 20.138]]}}, {"contact_face": "(011)", "contact_strains_percent": [3.8, -4.3], "area_angstrom2": 38.0, "formula": "C120Co35F12Si20", "electron_barrier_eV": 1.58, "hole_barrier_eV": 3.71, "interface_energy_J_per_m2": -2.0, "k_mesh": [6, 4, 1], "largest_force_eV_per_angstrom": 0.275, "relaxation_settled": true, "thickest_mixed_layer_angstrom": 0.0, "contact_atoms": 55, "contact_atoms_over_3.6_angstrom_from_the_semiconductors": 55, "structure_from_the_learned_potential": {"lattice_angstrom": [[5.035, 0.0, 0.0], [0.0, 7.553, 0.0], [-1.083, -2.931, 38.889]], "species": ["Co", "Co", "Co", "Co", "Co", "Co", "Co", "Co", "Si", "Si", "Si", "Si", "Co", "Co", "F", "F", "F", "F", "F", "F", "C", "C", "C", "C", "C", "C", "C", "C", "C", "C", "C", "C", "C", "C", "C", "C", "C", "C", "C", "C", "C", "C", "C", "C", "C", "C", "C", "C", "C", "C", "C", "C", "C", "C", "C", "C", "C", "C", "C", "C", "C", "C", "C", "C", "C", "C", "C", "C", "C", "C", "C", "C", "C", "C", "C", "C", "C", "C", "C", "C", "C", "C", "C", "C", "C", "C", "C", "C", "C", "C", "C", "C", "C", "C", "C", "C", "C", "C", "C", "C", "C", "C", "C", "C", "C", "C", "C", "C", "C", "C", "C", "C", "C", "C", "C", "C", "C", "C", "C", "C", "C", "C", "C", "C", "C", "C", "C", "C", "C", "C", "C", "C", "C", "C", "C", "C", "C", "C", "C", "C", "F", "F", "F", "F", "F", "F", "Si", "Co", "Si", "Si", "Si", "Co", "Co", "Co", "Co", "Co", "Co", "Co", "Co", "Si", "Si", "Si", "Si", "Co", "Co", "Co", "Co", "Co", "Co", "Co", "Co", "Si", "Si", "Si", "Si", "Co", "Co", "Co", "Co", "Co", "Co", "Co", "Co", "Si", "Si", "Si", "Si"], "cartesian_positions_angstrom": [[2.359, 3.291, -16.125], [1.557, 7.068, -16.125], [3.405, 5.377, -15.201], [0.513, 1.599, -15.192], [0.918, 5.03, -15.002], [2.999, 1.253, -14.998], [4.235, 3.33, -13.981], [4.71, 7.103, -13.974], [1.844, 3.2, -13.935], [2.065, 6.988, -13.933], [0.026, 5.133, -12.955], [3.894, 1.362, -12.95], [2.547, 5.08, -12.931], [1.364, 1.303, -12.903], [1.276, 1.263, -10.112], [1.258, 3.768, -10.101], [3.798, 6.29, -10.083], [1.254, 6.302, -10.092], [3.819, 1.259, -10.082], [3.788, 3.778, -10.093], [1.72, 1.257, -8.819], [3.33, 6.288, -8.811], [1.714, 6.296, -8.812], [1.714, 3.771, -8.82], [3.336, 1.254, -8.809], [3.328, 3.776, -8.814], [1.34, 2.516, -8.022], [1.343, 7.553, -8.016], [3.699, -0.004, -8.013], [3.698, 5.031, -8.012], [1.342, 5.03, -8.019], [3.7, 2.518, -8.014], [0.004, -0.0, -7.202], [0.004, 2.517, -7.204], [0.002, 5.031, -7.205], [2.523, 0.001, -7.029], [2.518, 5.032, -7.031], [2.519, 2.52, -7.035], [0.0, 3.775, -6.276], [5.038, 1.259, -6.276], [0.0, 6.293, -6.278], [2.518, 3.776, -6.172], [2.518, 1.26, -6.176], [2.518, 6.29, -6.179], [3.791, 1.258, -5.343], [1.244, 3.775, -5.337], [3.789, 6.293, -5.339], [1.249, 1.257, -5.334], [1.246, 6.292, -5.339], [3.791, 3.773, -5.332], [3.79, 2.511, -4.448], [1.248, 5.033, -4.448], [3.791, 7.554, -4.45], [1.246, 2.519, -4.448], [1.244, -0.004, -4.448], [3.788, 5.036, -4.448], [2.518, 0.0, -3.561], [2.518, 2.518, -3.561], [2.518, 5.036, -3.561], [0.0, 0.0, -3.561], [0.0, 2.518, -3.561], [0.0, 5.036, -3.561], [2.518, 1.259, -2.67], [2.518, 3.777, -2.67], [2.518, 6.294, -2.67], [0.0, 1.259, -2.67], [0.0, 3.777, -2.67], [5.036, 6.294, -2.67], [3.777, 6.294, -1.78], [3.777, 1.259, -1.78], [3.777, 3.777, -1.78], [1.259, 6.294, -1.78], [1.259, 1.259, -1.78], [1.259, 3.777, -1.78], [3.777, 7.553, -0.89], [3.777, 2.518, -0.89], [3.777, 5.036, -0.89], [1.259, 7.553, -0.89], [1.259, 2.518, -0.89], [1.259, 5.036, -0.89], [0.0, 5.036, 0.0], [0.0, 0.0, 0.0], [0.0, 2.518, 0.0], [2.518, 5.036, 0.0], [2.518, 0.0, 0.0], [2.518, 2.518, 0.0], [0.0, 6.294, 0.89], [0.0, 1.259, 0.89], [0.0, 3.777, 0.89], [2.518, 6.294, 0.89], [2.518, 1.259, 0.89], [2.518, 3.777, 0.89], [1.259, 3.777, 1.78], [1.259, 6.294, 1.78], [1.259, 1.259, 1.78], [3.777, 3.777, 1.78], [3.777, 6.294, 1.78], [3.777, 1.259, 1.78], [1.259, 5.036, 2.67], [1.259, 7.553, 2.67], [1.259, 2.518, 2.67], [3.777, 5.036, 2.67], [3.777, 7.553, 2.67], [3.777, 2.518, 2.67], [2.518, 2.518, 3.561], [2.518, 5.036, 3.561], [2.518, 0.0, 3.561], [5.036, 2.518, 3.561], [5.036, 5.036, 3.561], [5.036, 0.0, 3.561], [2.507, 1.258, 4.447], [2.507, 6.293, 4.445], [0.008, 1.259, 4.446], [0.012, 6.295, 4.449], [2.507, 3.778, 4.449], [0.008, 3.776, 4.45], [3.775, 1.259, 5.288], [3.774, 6.292, 5.287], [3.774, 3.777, 5.292], [1.26, 3.776, 5.39], [1.257, 1.261, 5.385], [1.262, 6.298, 5.388], [3.774, 7.552, 6.144], [3.773, 2.518, 6.148], [3.777, 5.037, 6.152], [1.258, 2.515, 6.316], [1.258, 0.004, 6.316], [1.26, 5.039, 6.314], [4.953, 0.004, 7.121], [4.957, 5.04, 7.132], [2.595, 7.553, 7.133], [4.954, 2.522, 7.126], [2.598, 2.518, 7.138], [2.598, 5.037, 7.135], [4.593, 1.264, 7.916], [2.98, 1.258, 7.936], [4.584, 3.778, 7.93], [4.589, 6.298, 7.931], [2.968, 3.777, 7.936], [2.97, 6.297, 7.936], [0.062, 1.257, 9.181], [0.014, 6.304, 9.209], [0.007, 3.754, 9.21], [2.516, 3.776, 9.216], [2.544, 1.256, 9.239], [2.517, 6.295, 9.214], [0.237, 1.222, 11.887], [2.837, 1.192, 11.916], [0.896, 4.859, 12.071], [3.553, 3.109, 12.907], [3.353, 6.821, 12.916], [0.699, 6.837, 12.896], [1.216, 2.923, 12.949], [2.311, 5.052, 13.871], [4.477, 1.265, 13.977], [4.781, 4.706, 14.079], [1.994, 0.921, 14.201], [2.99, 3.034, 15.084], [3.798, 6.774, 15.104], [1.08, 6.556, 15.138], [0.674, 2.793, 15.156], [3.2, 1.076, 16.174], [3.592, 4.842, 16.171], [1.278, 4.618, 16.257], [0.466, 0.826, 16.271], [2.297, 6.733, 17.17], [4.486, 2.958, 17.17], [4.822, 6.318, 17.429], [1.959, 2.547, 17.422], [2.968, 4.67, 18.322], [3.809, 0.893, 18.326], [1.07, 0.654, 18.441], [0.683, 4.43, 18.434], [3.205, 2.726, 19.41], [3.581, 6.5, 19.413], [1.29, 6.262, 19.529], [0.46, 2.486, 19.529], [2.309, 0.833, 20.424], [4.476, 4.61, 20.421], [4.815, 0.421, 20.678], [1.971, 4.198, 20.678], [2.972, 6.322, 21.587], [3.812, 2.545, 21.585], [1.097, 2.31, 21.682], [0.653, 6.086, 21.684], [3.199, 4.372, 22.694], [3.59, 0.594, 22.693]]}, "structure_relaxed_in_r2scan": {"lattice_angstrom": [[5.035, 0.0, 0.0], [0.0, 7.553, 0.0], [-1.145, -2.878, 40.078]], "species": ["Co", "Co", "Co", "Co", "Co", "Co", "Co", "Co", "Si", "Si", "Si", "Si", "Co", "Co", "F", "F", "F", "F", "F", "F", "C", "C", "C", "C", "C", "C", "C", "C", "C", "C", "C", "C", "C", "C", "C", "C", "C", "C", "C", "C", "C", "C", "C", "C", "C", "C", "C", "C", "C", "C", "C", "C", "C", "C", "C", "C", "C", "C", "C", "C", "C", "C", "C", "C", "C", "C", "C", "C", "C", "C", "C", "C", "C", "C", "C", "C", "C", "C", "C", "C", "C", "C", "C", "C", "C", "C", "C", "C", "C", "C", "C", "C", "C", "C", "C", "C", "C", "C", "C", "C", "C", "C", "C", "C", "C", "C", "C", "C", "C", "C", "C", "C", "C", "C", "C", "C", "C", "C", "C", "C", "C", "C", "C", "C", "C", "C", "C", "C", "C", "C", "C", "C", "C", "C", "C", "C", "C", "C", "C", "C", "F", "F", "F", "F", "F", "F", "Si", "Co", "Si", "Si", "Si", "Co", "Co", "Co", "Co", "Co", "Co", "Co", "Co", "Si", "Si", "Si", "Si", "Co", "Co", "Co", "Co", "Co", "Co", "Co", "Co", "Si", "Si", "Si", "Si", "Co", "Co", "Co", "Co", "Co", "Co", "Co", "Co", "Si", "Si", "Si", "Si"], "cartesian_positions_angstrom": [[2.474, 3.302, -16.744], [1.615, 7.076, -16.741], [3.48, 5.362, -15.848], [0.608, 1.588, -15.848], [1.011, 5.06, -15.639], [3.078, 1.286, -15.643], [4.396, 3.316, -14.538], [4.732, 7.095, -14.544], [2.009, 3.273, -14.511], [2.081, 7.054, -14.507], [0.301, 5.132, -13.483], [3.779, 1.354, -13.483], [2.874, 5.176, -13.542], [1.213, 1.4, -13.536], [1.266, 1.265, -10.092], [1.272, 3.77, -10.098], [3.796, 6.308, -10.088], [1.271, 6.293, -10.098], [3.788, 1.257, -10.086], [3.788, 3.78, -10.093], [1.712, 1.26, -8.821], [3.336, 6.299, -8.828], [1.715, 6.294, -8.827], [1.71, 3.775, -8.823], [3.335, 1.259, -8.821], [3.334, 3.78, -8.827], [1.335, 2.516, -8.018], [1.342, 7.551, -8.018], [3.704, 0.001, -8.016], [3.7, 5.04, -8.022], [1.335, 5.037, -8.024], [3.702, 2.519, -8.02], [0.004, -0.0, -7.209], [0.001, 2.514, -7.205], [-0.0, 5.036, -7.209], [2.522, -0.002, -7.033], [2.517, 5.034, -7.039], [2.519, 2.517, -7.037], [-0.001, 3.775, -6.286], [5.039, 1.255, -6.281], [0.005, 6.294, -6.285], [2.519, 3.776, -6.182], [2.519, 1.258, -6.18], [2.519, 6.292, -6.181], [3.791, 1.258, -5.34], [1.246, 3.774, -5.344], [3.792, 6.296, -5.343], [1.248, 1.258, -5.338], [1.249, 6.292, -5.339], [3.791, 3.776, -5.341], [3.79, 2.517, -4.449], [1.246, 5.032, -4.45], [3.787, 7.553, -4.45], [1.245, 2.517, -4.449], [1.248, -0.002, -4.448], [3.789, 5.037, -4.451], [2.518, 0.0, -3.561], [2.518, 2.518, -3.561], [2.518, 5.036, -3.561], [0.0, 0.0, -3.561], [0.0, 2.518, -3.561], [0.0, 5.036, -3.561], [2.518, 1.259, -2.67], [2.518, 3.777, -2.67], [2.518, 6.294, -2.67], [0.0, 1.259, -2.67], [0.0, 3.777, -2.67], [5.036, 6.294, -2.67], [3.777, 6.294, -1.78], [3.777, 1.259, -1.78], [3.777, 3.777, -1.78], [1.259, 6.294, -1.78], [1.259, 1.259, -1.78], [1.259, 3.777, -1.78], [3.777, 7.553, -0.89], [3.777, 2.518, -0.89], [3.777, 5.036, -0.89], [1.259, 7.553, -0.89], [1.259, 2.518, -0.89], [1.259, 5.036, -0.89], [0.0, 5.036, 0.0], [0.0, 0.0, 0.0], [0.0, 2.518, 0.0], [2.518, 5.036, 0.0], [2.518, 0.0, 0.0], [2.518, 2.518, 0.0], [0.0, 6.294, 0.89], [0.0, 1.259, 0.89], [0.0, 3.777, 0.89], [2.518, 6.294, 0.89], [2.518, 1.259, 0.89], [2.518, 3.777, 0.89], [1.259, 3.777, 1.78], [1.259, 6.294, 1.78], [1.259, 1.259, 1.78], [3.777, 3.777, 1.78], [3.777, 6.294, 1.78], [3.777, 1.259, 1.78], [1.259, 5.036, 2.67], [1.259, 7.553, 2.67], [1.259, 2.518, 2.67], [3.777, 5.036, 2.67], [3.777, 7.553, 2.67], [3.777, 2.518, 2.67], [2.518, 2.518, 3.561], [2.518, 5.036, 3.561], [2.518, 0.0, 3.561], [5.036, 2.518, 3.561], [5.036, 5.036, 3.561], [5.036, 0.0, 3.561], [2.509, 1.259, 4.451], [2.508, 6.294, 4.45], [0.008, 1.26, 4.452], [0.01, 6.293, 4.45], [2.51, 3.777, 4.452], [0.011, 3.776, 4.452], [3.775, 1.259, 5.293], [3.777, 6.293, 5.29], [3.778, 3.778, 5.291], [1.26, 3.774, 5.389], [1.258, 1.257, 5.388], [1.26, 6.293, 5.388], [3.775, 7.55, 6.147], [3.775, 2.519, 6.148], [3.774, 5.035, 6.149], [1.259, 2.517, 6.318], [1.261, -0.002, 6.318], [1.262, 5.033, 6.32], [4.959, -0.004, 7.126], [4.959, 5.034, 7.127], [2.597, 7.555, 7.132], [4.958, 2.512, 7.126], [2.595, 2.521, 7.132], [2.596, 5.036, 7.136], [4.587, 1.253, 7.926], [2.962, 1.26, 7.934], [4.591, 3.774, 7.929], [4.589, 6.292, 7.933], [2.966, 3.777, 7.942], [2.963, 6.297, 7.939], [0.013, 1.253, 9.191], [0.002, 6.292, 9.203], [0.003, 3.773, 9.199], [2.508, 3.773, 9.213], [2.518, 1.263, 9.212], [2.512, 6.3, 9.211], [0.434, 1.294, 12.337], [3.036, 1.105, 12.386], [0.907, 4.816, 12.495], [3.671, 3.051, 13.346], [3.314, 6.703, 13.396], [0.615, 6.811, 13.232], [1.4, 2.936, 13.388], [2.278, 5.028, 14.415], [4.583, 1.239, 14.474], [4.783, 4.667, 14.511], [2.051, 0.863, 14.616], [3.041, 2.994, 15.521], [3.838, 6.75, 15.56], [1.051, 6.58, 15.568], [0.756, 2.786, 15.611], [3.23, 1.051, 16.642], [3.616, 4.815, 16.646], [1.31, 4.625, 16.712], [0.493, 0.826, 16.762], [2.301, 6.729, 17.66], [4.538, 2.958, 17.658], [4.831, 6.338, 17.912], [2.006, 2.572, 17.893], [3.0, 4.69, 18.82], [3.829, 0.915, 18.817], [1.093, 0.684, 18.948], [0.716, 4.463, 18.932], [3.242, 2.749, 19.915], [3.593, 6.525, 19.915], [1.304, 6.291, 20.04], [0.497, 2.52, 20.032], [2.321, 0.868, 20.959], [4.516, 4.642, 20.955], [4.826, 0.476, 21.198], [2.008, 4.252, 21.202], [3.004, 6.378, 22.105], [3.831, 2.602, 22.106], [1.088, 2.372, 22.213], [0.706, 6.148, 22.216], [3.208, 4.422, 23.259], [3.628, 0.643, 23.261]]}}], "notes_on_the_results": {"notes": ["the search could add or remove atoms at the chemical potentials given, as if from a reservoir, and the interface energy includes what that gained; had the two crystals been their only source, with pure elements left over, the same cells would give −1.82 J/m², or less if those elements reacted in turn", "the learned potential has no spin; in r²SCAN the moments were started parallel, and some may have turned over; no other start was tried, though another order may lie lower, and the real crystal may be antiferromagnetic or nonmagnetic"]}, "run_times": ["structure search with the learned potential PET-MAD, 3 runs (174 to 237 atoms): 1,524 to 1,873 s each on 16 vCPUs (AMD EPYC, Intel Xeon).", "r²SCAN single point in our DFT code, with no result: 25,697 s on 16 vCPUs (AMD EPYC).", "r²SCAN relaxation in our DFT code, 2 runs (174 to 187 atoms): 985 to 2,607 s each on 16 vCPUs (AMD EPYC).", "r²SCAN single point in our DFT code, 2 runs (174 to 187 atoms): 2,593 to 15,967 s each on 16 vCPUs (AMD EPYC).", "r²SCAN relaxation of the bulk contact, strained and unstrained, in our DFT code, 2 runs (12 atoms): 265 to 296 s each on 4 vCPUs (AMD EPYC, Intel Xeon)."]}